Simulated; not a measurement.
{"formula": "Gd3Al5O12", "space_group": "Ia-3d", "property": "magnetic ground state among collinear orders", "method": {"name": "r²SCAN", "program": "dft", "known_error": "On compounds whose moments are Gd's in our tests, it told rightly whether a magnet has a net moment or is an antiferromagnet in 74 of 88, and gave a net moment to 14 of the 68 antiferromagnets."}, "notes": ["The moments are spins alone, and a site's is that within a sphere whose radius is about 0.4 of its atom's shortest bond.", "The gap in r²SCAN is typically 20 to 30% too narrow, by our tests."], "caution": "Some of these results are doubtful; see the notes after them.", "structure": {"cell": {"a": 12.106}, "sites": [["Gd", "24c", 0.125, 0, 0.25], ["Al", "16a", 0, 0, 0], ["Al", "24d", 0.375, 0, 0.25], ["O", "96h", 0.0317, 0.049, 0.6483]], "relaxed_in": "r²SCAN", "starting_structure": "a calculated one from the Materials Project"}, "values": {"magnetic_order": "antiferromagnetic", "kind_of_order_is_decided_in_this_method": false, "net_moment_μB_per_formula_unit": 0.0, "site_moments_μB": {"Gd": [6.87, -6.87]}, "list_of_orders": [{"order": "spins opposed in 2/3 of the Gd–Gd pairs at 3.71 Å, half at 5.66 Å, 5/6 at 6.05 Å and half at 6.77 Å", "energy_meV_per_magnetic_atom": -0.8}, {"order": "the ground state's order (spins opposed in 2/3 of the Gd–Gd pairs at 3.71 Å, 1/3 at 5.66 Å, 2/3 at 6.05 Å and 2/3 at 6.77 Å)", "energy_meV_per_magnetic_atom": -0.8}, {"order": "spins opposed in 2/3 of the Gd–Gd pairs at 3.71 Å, 1/3 at 5.66 Å, all at 6.05 Å and half at 6.77 Å", "energy_meV_per_magnetic_atom": -0.8}, {"order": "spins opposed in 2/3 of the Gd–Gd pairs at 3.71 Å, 5/12 at 5.66 Å, 2/3 at 6.05 Å and half at 6.77 Å", "energy_meV_per_magnetic_atom": -0.8}, {"order": "parallel spins", "energy_meV_per_magnetic_atom": 0}]}, "ground_state": {"method": "r²SCAN", "program": "dft", "energy_above_hull_meV_per_atom": 0}, "notes_on_the_results": {"notes": ["By their coarse meshes of k-points, the list's energies can be several meV off.", "The lowest orders that were compared lie within 1 meV per magnetic atom of each other, so in this method the crystal would order only below about 10 K, if at all, unless other pairs of spins couple more strongly.", "The magnetic order is undecided, since the lowest states are too close to rank with confidence. One of them has a net moment of 7.0 μB per formula unit, and the values are for another. Spins are opposed in 2/3 of the Gd–Gd pairs at 3.71 Å.", "This is the lowest state found from 22 collinear starts. The list's distances and energies, per Gd, are from rougher runs with fewer k-points, on the structure relaxed from parallel spins. With the full k-points, and relaxed only where that promised a gain, this state lies 0.8 meV per Gd below parallel spins. The gap depends on the order: in r²SCAN and on the same k-points, another state, with a net moment of 7.0 μB per formula unit, has a gap that is 0.13 eV narrower. In the rougher runs, an opposed order at −0.8 meV per Gd has a gap in r²SCAN that is 0.34 eV wider than parallel spins'. The list leaves out further states, from −0.8 up."]}}